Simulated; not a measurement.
{"formula": "SrAg2PdF6", "space_group": "P2_1/c", "property": "electric field gradients and quadrupole couplings", "method": {"name": "r²SCAN", "program": "dft", "known_error": "In our tests on 74 crystals, 83 quadrupole couplings of various elements lay typically 10% from the measured ones, and within 25% four times in five, though small ones can be far off."}, "notes": ["The gradients are for atoms at rest. Vzz is the tensor's principal value of largest size. A coupling is the size of eQVzz/h, for the isotope's tabulated quadrupole moment Q (Stone, IAEA, INDC(NDS)-0833, 2021). A site's number counts its element's sites in the structure's order.", "The remaining notes are on the crystal's structure and ground state.", "r²SCAN puts Cu's and Ag's filled d levels too high, so such a compound's gap is typically 1 to 2 eV too narrow, and can close."], "values": {"sites": {"Ag": {"Vzz_1e21_V_per_m2": -8.68, "asymmetry": 0.29}, "Sr": {"Vzz_1e21_V_per_m2": -5.5, "asymmetry": 0.42, "Vzz_axis": "at 17° to its shortest bond (to F)", "isotope": "87Sr", "quadrupole_coupling_size_MHz": 40.6, "highest_NQR_line_MHz": 6.67}, "Pd": {"Vzz_1e21_V_per_m2": null}, "F1": {"Vzz_1e21_V_per_m2": 15.7, "asymmetry": 0.21}, "F2": {"Vzz_1e21_V_per_m2": 5.14, "asymmetry": 0.33}, "F3": {"Vzz_1e21_V_per_m2": 12.9, "asymmetry": 0.02}}}, "structure": {"cell": {"a": 4.201, "b": 6.037, "c": 12.336, "beta": 99.37}, "sites": [["Ag", "4e", 0.3183, 0.0796, 0.7289], ["Sr", "2a", 0, 0, 0], ["Pd", "2d", 0.5, 0, 0.5], ["F", "4e", 0.1013, 0.6283, 0.9193], ["F", "4e", 0.172, 0.0166, 0.1989], ["F", "4e", 0.4376, 0.1993, 0.9347]], "relaxed_in": "r²SCAN", "starting_structure": "a calculated one from the Alexandria database"}, "ground_state": {"method": "r²SCAN", "program": "dft", "energy_above_hull_meV_per_atom": 58, "magnetic_order": "none"}, "notes_on_the_results": {"notes": ["In 10²¹ V/m², Vzz comes out as −25.0 (asymmetry 0.16) at Pd. That isn't given as a value, since it's what is left of large parts that cancel, on which our codes have disagreed."]}, "run_times": {"this_property": ["r²SCAN single point with electric field gradients (20 atoms, 126 k-points): 10 s on 16 vCPUs (AMD EPYC)."]}}